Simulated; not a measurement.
{"formula": "Ca2Ni2In", "space_group": "Immm", "property": "orbital make-up of the electronic states", "method": {"name": "r²SCAN, with Löwdin's projections of the states", "program": "our DFT code", "known_error": "In our tests on 61 crystals, our DFT code and VASP agreed within 0.05 eV on a centre and 1 point on a share nine times in ten, but another choice of orbitals often changes a share by 10 to 60% of itself, and typically moves a centre by 0.1 eV, or by 0.3 for an early metal's d and 0.7 for a metal's p."}, "notes": ["Our DFT code projects the states on free atoms' orbitals, made orthogonal by Löwdin's method, and our own script averages over energy, so counts and shares are approximate.", "A shell's centre is the mean energy of the middle 80% of its filled states, over all its element's atoms, and its marks are the means around their 10% and 90% points. Its count includes its share of the bonds, so a formally empty shell has one too.", "Energies are from the Fermi level, and states are counted down to −12 eV, or −17 for In 5s and In 5p. A shell may have gaps between its marks, so its centre is a mean and needn't be a level. Weight in a distant band can pull a mark far out, and the centre too.", "Densities of states are of both spins, and are converged to about 5%, except beside narrow peaks and in dips. Those at the Fermi level are averaged over about 0.1 eV, so beside a steep edge they take in its tail.", "The rest of the states lies in shells that aren't named, such as most elements' outer s, or in no orbital, as between the atoms. Most metals' empty p shells aren't projected on, so their neighbours' counts and shares take in part of that weight.", "The empty d shell of Ca is projected on for the shares, and not for the counts.", "The d shell of Ca is wide enough to take in part of the neighbours' states, so its weight at the Fermi level can be too high.", "These states are calculated without spin–orbit coupling, which would split In 5p."], "caution": "The crystal's structure or ground state is in some doubt; see the notes after the results.", "structure": {"cell": {"a": 4.246, "b": 5.543, "c": 8.841}, "sites": [["Ca", "4i", 0, 0, 0.2992], ["Ni", "4g", 0, 0.2824, 0], ["In", "2b", 0, 0.5, 0.5]], "relaxed_in": "r²SCAN", "starting_structure": "a calculated one from the Alexandria database"}, "values": {"filled_shells": {"Ni 3d": {"electrons_per_atom": 9.0, "centre_eV": -1.53, "lower_mark_eV": -2.3, "upper_mark_eV": -0.8}, "In 5s": {"electrons_per_atom": 1.5, "centre_eV": -5.9, "lower_mark_eV": -7.2, "upper_mark_eV": -2.1}, "In 5p": {"electrons_per_atom": 2.9, "centre_eV": -2.33, "lower_mark_eV": -4.1, "upper_mark_eV": -0.4}}, "states_at_the_fermi_level_per_eV_per_atom": 0.7, "mean_states_per_eV_per_atom_in_ranges_from_the_fermi_level": {"−1.5 to 0 eV": 1.53, "−0.3 to 0 eV": 0.62, "0 to 0.3 eV": 0.73, "0 to 1.5 eV": 0.58}, "shares_at_the_fermi_level_percent": {"Ni 3d": 37, "In 5p": 29, "Ca 3d": 20, "In 5s": 1, "the rest": 13}, "states_at_the_fermi_level_per_eV_per_atom_of_its_element": {"Ca 3d": 0.35, "Ni 3d": 0.64, "In 5s": 0.043, "In 5p": 1.01}}, "ground_state": {"method": "r²SCAN", "program": "our DFT code", "energy_above_hull_meV_per_atom": 51, "magnetic_order": "none"}, "notes_on_the_results": {"notes": ["Within 1.5 eV of the Fermi level the density of states, per eV and atom and averaged over about 0.1 eV, is highest (4.10) at −1.30 eV. It stays above half of that from −2.18 to −1.12 eV, which reaches beyond those 1.5 eV. Within 1.5 eV of the Fermi level it is lowest (0.50) at +0.70 eV.", "The remaining notes are on the crystal's structure and ground state.", "Another structure of this formula, one built by analogy with a form of Ca₂Pd₂In, in space group C2/c, lies 18 meV per atom below the crystal."]}, "run_times": {"this_property": ["Our DFT code, r²SCAN single point with density of states, 2 runs (5 atoms, 9×9×9 k-mesh, 17×17×17 k-mesh for the density of states): 15 to 26 s each on 16 vCPUs.", "Of these, the runs added for the analysis of the shells (methods run: r²SCAN) used 6.9 vCPU-minutes.", "Of these, the runs added for the analysis of the Fermi level (methods run: r²SCAN) used 4.0 vCPU-minutes.", "A calculation may also rest on runs that weren't added for it."]}}